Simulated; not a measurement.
{"formula": "Na3MnCl6", "space_group": "P2_1/c", "property": "orbital make-up of the electronic states", "method": {"name": "r²SCAN+U (U = 1.7 eV on Mn), with Löwdin's projections of the states", "program": "our DFT code", "known_error": "In our tests on eleven compounds of Cr to Ni, VASP's U, which acts on other orbitals than our DFT code's, gave the d states 1 to 9 points more of the valence edge, in one made the lowest empty state another band's, and moved the d states' centre up by up to 0.4 eV and the anion's p down by up to 0.6 in the five where those were compared, while another choice of orbitals often changes a share by 10 to 60% of itself."}, "notes": ["Our DFT code projects the states on free atoms' orbitals, made orthogonal by Löwdin's method, and our own script averages over energy, so counts and shares are approximate.", "A shell's centre is the mean energy of the middle 80% of its filled states, over all its element's atoms, and its marks are the means around their 10% and 90% points. Its count includes its share of the bonds, so a formally empty shell has one too.", "Energies are from the valence-band top, and states are counted down to −12 eV, or −17 for Cl 3p. A shell may have gaps between its marks, so its centre is a mean and needn't be a level. Weight in a distant band can pull a mark far out, and the centre too.", "The U lowers the filled states of the shell that it acts on and raises the empty ones, so these figures depend on its size.", "The shares of the highest filled and the lowest empty state are means over any states that are degenerate with them. Those within 0.3 eV can differ, since a flatter band nearby can outweigh that state.", "The rest of the states lies in shells that aren't named, such as most elements' outer s, or in no orbital, as between the atoms. Most metals' empty p shells aren't projected on, so their neighbours' counts and shares take in part of that weight.", "The remaining notes are on the crystal's structure and ground state.", "In our tests on five chlorides and bromides, the gap in r²SCAN with a U was up to 1.5 eV too narrow.", "r²SCAN+U can choose the wrong magnetic order, or give one to a crystal that really has none."], "caution": "The crystal's structure or ground state is in some doubt; see the notes after the results.", "structure": {"cell": {"a": 6.559, "b": 7.207, "c": 11.36, "beta": 121.95}, "sites": [["Na", "2a", 0, 0, 0], ["Na", "4e", 0.1956, 0.0878, 0.7382], ["Mn", "2d", 0.5, 0, 0.5], ["Cl", "4e", 0.1625, 0.1679, 0.4529], ["Cl", "4e", 0.2406, 0.7002, 0.4144], ["Cl", "4e", 0.4147, 0.0587, 0.2765]], "relaxed_in": "r²SCAN+U (U = 1.7 eV on Mn)", "starting_structure": "a calculated one from the Alexandria database"}, "values": {"filled_shells": {"Mn 3d": {"electrons_per_atom": 5.0, "centre_eV": -3.74, "lower_mark_eV": -4.7, "upper_mark_eV": -1.4}, "Cl 3p": {"electrons_per_atom": 5.6, "centre_eV": -1.81, "lower_mark_eV": -3.5, "upper_mark_eV": -0.7}}, "shares_within_0.3_eV_of_the_valence_band_top_percent": {"Cl 3p": 76, "Mn 3d": 22, "the rest": 2}, "shares_within_0.3_eV_of_the_conduction_band_bottom_percent": {"Cl 3p": 58, "Mn 3d": 39, "the rest": 3}, "shares_of_the_highest_filled_state_percent": {"Cl 3p": 76, "Mn 3d": 22, "the rest": 2}, "shares_of_the_lowest_empty_state_percent": {"Cl 3p": 57, "Mn 3d": 39, "the rest": 4}, "other_spins_edge_below_the_valence_band_top_eV": 0.51, "other_spins_edge_above_the_conduction_band_bottom_eV": 2.61, "top_and_bottom_have_opposite_spins": false}, "ground_state": {"method": "r²SCAN+U", "program": "our DFT code", "energy_above_hull_meV_per_atom": 18, "magnetic_order": "ferromagnetic", "kind_of_order_is_decided_in_this_method": false}, "notes_on_the_results": {"notes": ["The remaining notes are on the crystal's structure and ground state.", "Another structure of this formula, one built by analogy in space group C2/c, lies 6 meV per atom below the crystal.", "The magnetic order is undecided, since the lowest states are too close to rank with confidence.", "The electrons with a U may settle in several states, and this is the lowest that a search found in this cell."]}, "run_times": {"this_property": ["Our DFT code, r²SCAN+U single point with density of states (20 atoms, 60 k-points, 432-point k-mesh for the density of states, spin-polarised): 52 s on 16 vCPUs (AMD EPYC)."]}}